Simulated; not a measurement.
{"series": "The ions of HfCpₙ(OMe), in the gas", "what_changes": "the number of Cp ligands, n", "about": "These values are gathered from the members' own records, and the series may have further members that aren't given here. A pair of members is compared in the methods that have both. The methods disagree on it if two put it in opposite orders, each by more than any stated margin, and it's otherwise too close to tell if one is within that margin. Signs are counted likewise. A percentage is null where the mean size is within the margin. Agreement between methods doesn't show that they're right.", "quantities": [{"quantity": "the vertical ionisation energy, in eV", "methods_and_checks": ["Single points in PySCF, in a triple-zeta basis with diffuse functions (quadruple zeta for CCSD(T)), on ωB97X-D3(BJ) structures, with a shared spin–orbit shift and, unless the value is vertical, zero-point energy. A member may never have been made. The check that follows covers only the members that are marked as within it. On 24 measured vertical ionisation energies of transition metals' compounds (d⁰ and d¹⁰ halides and oxides, metallocenes and two carbonyls), ωB97M-V is off by a mean of 0.22 eV (2.3%), which passes the limit of 5% that was set beforehand, as do its trends."], "members": [{"member": "Hf(OMe)", "note": "In ωB97M-V, Hf(OMe)⁺ at the neutral's structure is a mixture of spins (⟨S²⟩ is 0.19, against 0.00 for a pure singlet), and no energy is corrected for that.", "ωB97M-V": 6.27, "PBE0-D3(BJ)": 6.27, "r²SCAN-D4": 6.22, "B2GP-PLYP-D3(BJ)": 6.24, "CCSD(T)": 6.29}, {"member": "HfCp(OMe)", "note": "In ωB97M-V, HfCp(OMe) is a mixture of spins (⟨S²⟩ is 0.26, against 0.00 for a pure singlet), and no energy is corrected for that.", "ωB97M-V": 6.29, "PBE0-D3(BJ)": 6.18, "r²SCAN-D4": 6.37, "B2GP-PLYP-D3(BJ)": 6.1, "CCSD(T)": 6.23}, {"member": "HfCp2(OMe)", "ωB97M-V": 5.46, "PBE0-D3(BJ)": 5.5, "r²SCAN-D4": 5.59, "B2GP-PLYP-D3(BJ)": 5.42}], "agreement": {"margin": 0.05, "all methods": {"on_each_member's_sign": {"agree": 3, "disagree": 0}, "on_each_pair's_order": {"agree": 2, "disagree": 1}}, "PBE0-D3(BJ) against ωB97M-V": {"on_each_member's_sign": {"agree": 3, "disagree": 0}, "on_each_pair's_order": {"agree": 2, "disagree": 0, "too_close_to_tell": 1}, "mean_difference": -0.0233, "mean_absolute_difference_as_percent_of_the_mean_size": 0.8, "mean_absolute_difference_in_changes_between_members_as_percent_of_their_mean_size": 18.1}, "r²SCAN-D4 against ωB97M-V": {"on_each_member's_sign": {"agree": 3, "disagree": 0}, "on_each_pair's_order": {"agree": 2, "disagree": 0, "too_close_to_tell": 1}, "mean_difference": 0.0533, "mean_absolute_difference_as_percent_of_the_mean_size": 1.4, "mean_absolute_difference_in_changes_between_members_as_percent_of_their_mean_size": 21.7}, "B2GP-PLYP-D3(BJ) against ωB97M-V": {"on_each_member's_sign": {"agree": 3, "disagree": 0}, "on_each_pair's_order": {"agree": 2, "disagree": 0, "too_close_to_tell": 1}, "mean_difference": -0.0867, "mean_absolute_difference_as_percent_of_the_mean_size": 1.4, "mean_absolute_difference_in_changes_between_members_as_percent_of_their_mean_size": 19.3}, "CCSD(T) against ωB97M-V": {"on_each_member's_sign": {"agree": 2, "disagree": 0}, "on_each_pair's_order": {"agree": 0, "disagree": 0, "too_close_to_tell": 1}, "mean_difference": -0.02, "mean_absolute_difference_as_percent_of_the_mean_size": 0.6, "mean_absolute_difference_in_changes_between_members_as_percent_of_their_mean_size": null}}}, {"quantity": "the adiabatic ionisation energy, in eV", "methods_and_checks": ["Single points in PySCF, in a triple-zeta basis with diffuse functions (quadruple zeta for CCSD(T)), on ωB97X-D3(BJ) structures, with a shared spin–orbit shift and, unless the value is vertical, zero-point energy. A member may never have been made. Each ion has the lowest form that any start reached. Other isomers weren't searched for, and may lie lower. The check that follows covers only the members that are marked as within it. On 23 measured adiabatic ionisation energies of transition metals' compounds (small oxides, carbonyls, Cp compounds and three monofluorides), ωB97M-V is off by a mean of 0.22 eV (2.9%), which passes the limit of 5% that was set beforehand, as do its trends."], "members": [{"member": "Hf(OMe)", "note": "In the reference determinant of CCSD(T), Hf(OMe)⁺ is a mixture of spins (⟨S²⟩ is 0.44, against 0.00 for a pure singlet), which makes CCSD(T) less sure.", "ωB97M-V": 6.11, "PBE0-D3(BJ)": 6.13, "r²SCAN-D4": 6.1, "B2GP-PLYP-D3(BJ)": 6.03, "CCSD(T)": 6.15}, {"member": "HfCp(OMe)", "note": "In ωB97M-V, HfCp(OMe) is a mixture of spins (⟨S²⟩ is 0.26, against 0.00 for a pure singlet), and no energy is corrected for that.", "ωB97M-V": 5.97, "PBE0-D3(BJ)": 5.78, "r²SCAN-D4": 5.77, "B2GP-PLYP-D3(BJ)": 5.82, "CCSD(T)": 5.95}, {"member": "HfCp2(OMe)", "ωB97M-V": 5.39, "PBE0-D3(BJ)": 5.42, "r²SCAN-D4": 5.52, "B2GP-PLYP-D3(BJ)": 5.36}], "agreement": {"margin": 0.05, "all methods": {"on_each_member's_sign": {"agree": 3, "disagree": 0}, "on_each_pair's_order": {"agree": 3, "disagree": 0}}, "PBE0-D3(BJ) against ωB97M-V": {"on_each_member's_sign": {"agree": 3, "disagree": 0}, "on_each_pair's_order": {"agree": 3, "disagree": 0}, "mean_difference": -0.0467, "mean_absolute_difference_as_percent_of_the_mean_size": 1.4, "mean_absolute_difference_in_changes_between_members_as_percent_of_their_mean_size": 30.6}, "r²SCAN-D4 against ωB97M-V": {"on_each_member's_sign": {"agree": 3, "disagree": 0}, "on_each_pair's_order": {"agree": 3, "disagree": 0}, "mean_difference": -0.0267, "mean_absolute_difference_as_percent_of_the_mean_size": 1.9, "mean_absolute_difference_in_changes_between_members_as_percent_of_their_mean_size": 45.8}, "B2GP-PLYP-D3(BJ) against ωB97M-V": {"on_each_member's_sign": {"agree": 3, "disagree": 0}, "on_each_pair's_order": {"agree": 3, "disagree": 0}, "mean_difference": -0.0867, "mean_absolute_difference_as_percent_of_the_mean_size": 1.5, "mean_absolute_difference_in_changes_between_members_as_percent_of_their_mean_size": 16.7}, "CCSD(T) against ωB97M-V": {"on_each_member's_sign": {"agree": 2, "disagree": 0}, "on_each_pair's_order": {"agree": 1, "disagree": 0}, "mean_difference": 0.01, "mean_absolute_difference_as_percent_of_the_mean_size": 0.5, "mean_absolute_difference_in_changes_between_members_as_percent_of_their_mean_size": 42.9}}}, {"quantity": "the adiabatic electron affinity, in eV", "methods_and_checks": ["Single points in PySCF, in a triple-zeta basis with diffuse functions (quadruple zeta for CCSD(T)), on ωB97X-D3(BJ) structures, with a shared spin–orbit shift and, unless the value is vertical, zero-point energy. A member may never have been made. Each ion has the lowest form that any start reached. Other isomers weren't searched for, and may lie lower. The check that follows covers only the members that are marked as within it. On 36 measured adiabatic electron affinities of transition metals' compounds (mostly oxides and carbonyls, with only two halides), ωB97M-V is off by a mean of 0.20 eV (9.8%), which passes the limit of 12% that was set beforehand, as do its trends."], "members": [{"member": "Hf(OMe)", "note": "The lowest form found of Hf(OMe)⁻ doesn't hold its electron in ωB97M-V."}, {"member": "HfCp(OMe)", "note": "In ωB97M-V, HfCp(OMe) is a mixture of spins (⟨S²⟩ is 0.26, against 0.00 for a pure singlet), and no energy is corrected for that. In the reference determinant of B2GP-PLYP-D3(BJ), HfCp(OMe)⁻ is a mixture of spins (⟨S²⟩ is 0.94, against 0.75 for a pure doublet), which makes B2GP-PLYP-D3(BJ) less sure.", "ωB97M-V": 0.2, "PBE0-D3(BJ)": 0.29, "r²SCAN-D4": 0.34, "B2GP-PLYP-D3(BJ)": 0.28, "CCSD(T)": 0.37}, {"member": "HfCp2(OMe)", "note": "In ωB97M-V the anion lies above the neutral and a free electron, so it's at best metastable. HfCp2(OMe)⁻ holds its electron so weakly that more diffuse functions might bind it markedly more.", "ωB97M-V": -0.05, "PBE0-D3(BJ)": -0.02, "r²SCAN-D4": 0.03, "B2GP-PLYP-D3(BJ)": 0.08}], "agreement": {"margin": 0.05, "all methods": {"on_each_member's_sign": {"agree": 1, "disagree": 0, "too_close_to_tell": 1}, "on_each_pair's_order": {"agree": 1, "disagree": 0}}, "PBE0-D3(BJ) against ωB97M-V": {"on_each_member's_sign": {"agree": 1, "disagree": 0, "too_close_to_tell": 1}, "on_each_pair's_order": {"agree": 1, "disagree": 0}, "mean_difference": 0.06, "mean_absolute_difference_as_percent_of_the_mean_size": 48.0, "mean_absolute_difference_in_changes_between_members_as_percent_of_their_mean_size": 24.0}, "r²SCAN-D4 against ωB97M-V": {"on_each_member's_sign": {"agree": 1, "disagree": 0, "too_close_to_tell": 1}, "on_each_pair's_order": {"agree": 1, "disagree": 0}, "mean_difference": 0.11, "mean_absolute_difference_as_percent_of_the_mean_size": 88.0, "mean_absolute_difference_in_changes_between_members_as_percent_of_their_mean_size": 24.0}, "B2GP-PLYP-D3(BJ) against ωB97M-V": {"on_each_member's_sign": {"agree": 1, "disagree": 0, "too_close_to_tell": 1}, "on_each_pair's_order": {"agree": 1, "disagree": 0}, "mean_difference": 0.105, "mean_absolute_difference_as_percent_of_the_mean_size": 84.0, "mean_absolute_difference_in_changes_between_members_as_percent_of_their_mean_size": 20.0}}}, {"quantity": "the peak of the total cross section for ionisation by electrons, in Å²", "methods_and_checks": ["The binary-encounter-Bethe (BEB) model, on PySCF's Hartree–Fock orbitals with its threshold moved to DFT's ionisation energy, or on G₀W₀'s levels from ωB97X-D3(BJ). Both have core potentials beyond Ne. On 1 measured peak cross section of a transition metal's compound, BEB on Hartree–Fock's levels is off by 0.30 Å² (2.0%), but that is too few to judge."], "members": [{"member": "Hf(OMe)", "BEB on Hartree–Fock's levels": 10.9, "BEB on G₀W₀'s levels": 11.8}, {"member": "HfCp(OMe)", "note": "In ωB97M-V, HfCp(OMe) is a mixture of spins (⟨S²⟩ is 0.26, against 0.00 for a pure singlet), and no energy is corrected for that.", "BEB on Hartree–Fock's levels": 20.6, "BEB on G₀W₀'s levels": 23.2}, {"member": "HfCp2(OMe)", "BEB on Hartree–Fock's levels": 30.7, "BEB on G₀W₀'s levels": 35.2}], "agreement": {"BEB on G₀W₀'s levels against BEB on Hartree–Fock's levels": {"on_each_member's_sign": {"agree": 3, "disagree": 0}, "on_each_pair's_order": {"agree": 3, "disagree": 0}, "mean_difference": 2.67, "mean_absolute_difference_as_percent_of_the_mean_size": 12.9, "mean_absolute_difference_in_changes_between_members_as_percent_of_their_mean_size": 18.2}}}, {"quantity": "the mean static electronic polarisability, in Å³", "methods_and_checks": ["ωB97M-V without its VV10 term, in PySCF, with all electrons in x2c-TZVPPall and diffuse functions. The polarisability is the electronic part alone, from the dipole in small static fields. The check that follows covers only the members that are marked as within it. On 16 measured polarisabilities (of hydrides, halides, three metallocenes and OsO4), ωB97M-V is off by a mean of 0.31 Å³ (3.6%), which passes the limit of 6% that was set beforehand, as do its trends."], "members": [{"member": "Hf(OMe)", "ωB97M-V": 16.2}, {"member": "HfCp(OMe)", "note": "In ωB97M-V, HfCp(OMe) is a mixture of spins (⟨S²⟩ is 0.26, against 0.00 for a pure singlet), and no energy is corrected for that.", "ωB97M-V": 19.6}, {"member": "HfCp2(OMe)", "ωB97M-V": 23.7}]}]}